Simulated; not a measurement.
{"formula": "Cu3VTe3Se", "space_group": "R3m", "property": "infrared spectrum", "method": {"name": "r²SCAN, from the harmonic vibrations at Γ and the Born charges", "program": "dft", "known_error": "In our tests of r²SCAN on 200 measured infrared and Raman lines of 41 crystals, half of the frequencies were within 1.6% and nine in ten within 7%, soft ones worst, but no intensity was compared with a measurement."}, "notes": ["By symmetry, the optical modes are 5A1 + 7E, seen in both Raman and infrared spectra; and 2A2, seen in neither.", "Only a few kinds of bond are examined in naming a mode's motion, so it may also stretch others.", "The lines are at their harmonic, transverse frequencies. Stability away from Γ wasn't calculated. Intensities are areas, averaged over directions and for a mole of the formula as it's written. A relative one has the largest as 100, and is null where symmetry forbids the line. Brackets give the direction of the field that is absorbed. Only the main shares of the kinetic energy are given.", "The values leave out spin–orbit coupling.", "The remaining notes are on the crystal's structure and ground state.", "r²SCAN puts Cu's and Ag's filled d levels too high, so such a compound's gap is typically 0.6 to 1.1 eV too narrow, and can close."], "caution": "Some of these results are doubtful; see the notes after them.", "structure": {"cell": {"a": 8.174, "c": 10.265}, "sites": [["Cu", "9b", 0.1638, 0.8362, 0], ["V", "3a", 0, 0, 0.1662], ["Te", "9b", 0.1704, 0.8296, 0.2496], ["Se", "3a", 0, 0, 0.9379]], "relaxed_in": "r²SCAN", "starting_structure": "a calculated one from the Materials Project"}, "values": {"infrared_active_lines": 12, "strongest_line_cm-1": 299, "its_intensity_km_per_mol": 49.7, "total_intensity_km_per_mol": 169, "highest_polar_longitudinal_frequency_cm-1": 331, "lines": [{"frequency_cm-1": 64, "symmetry": "A2", "relative_intensity": null, "raman_active": false, "kinetic_energy": "Te 63%, Cu 37%"}, {"frequency_cm-1": 68, "symmetry": "E (⊥ c)", "relative_intensity": 2, "raman_active": true, "kinetic_energy": "Cu 44%, Te 43%"}, {"frequency_cm-1": 104, "symmetry": "E (⊥ c)", "relative_intensity": 80, "raman_active": true, "kinetic_energy": "Te 64%, Cu 27%"}, {"frequency_cm-1": 111, "symmetry": "A1 (∥ c)", "relative_intensity": 62, "raman_active": true, "kinetic_energy": "Te 42%, Se 28%, Cu 22%"}, {"frequency_cm-1": 151, "symmetry": "E (⊥ c)", "relative_intensity": 0, "raman_active": true, "kinetic_energy": "Te 75%"}, {"frequency_cm-1": 159, "symmetry": "E (⊥ c)", "relative_intensity": 3, "raman_active": true, "kinetic_energy": "Cu 79%"}, {"frequency_cm-1": 159, "symmetry": "A1 (∥ c)", "relative_intensity": 2, "raman_active": true, "kinetic_energy": "Cu 81%", "motion": "stretches Cu–Se"}, {"frequency_cm-1": 179, "symmetry": "A2", "relative_intensity": null, "raman_active": false, "kinetic_energy": "Cu 63%, Te 37%"}, {"frequency_cm-1": 180, "symmetry": "E (⊥ c)", "relative_intensity": 0, "raman_active": true, "kinetic_energy": "Cu 63%, Te 33%"}, {"frequency_cm-1": 180, "symmetry": "A1 (∥ c)", "relative_intensity": 0, "raman_active": true, "kinetic_energy": "Cu 67%, Te 33%"}, {"frequency_cm-1": 183, "symmetry": "A1 (∥ c)", "relative_intensity": 5, "raman_active": true, "kinetic_energy": "Te 63%, Se 33%"}, {"frequency_cm-1": 200, "symmetry": "E (⊥ c)", "relative_intensity": 0, "raman_active": true, "kinetic_energy": "Se 50%, Cu 47%", "motion": "stretches Cu–Se"}, {"frequency_cm-1": 299, "symmetry": "E (⊥ c)", "relative_intensity": 100, "raman_active": true, "kinetic_energy": "V 80%, Te 16%"}, {"frequency_cm-1": 329, "symmetry": "A1 (∥ c)", "relative_intensity": 84, "raman_active": true, "kinetic_energy": "V 71%, Se 24%", "motion": "stretches V–Se"}]}, "ground_state": {"method": "r²SCAN", "program": "dft", "energy_above_hull_meV_per_atom": 2, "magnetic_order": "none"}, "notes_on_the_results": {"notes": ["The second strongest line, at 329 cm⁻¹, is 84% as strong as the strongest, so a small error could make them change places.", "The Born charges, as means over directions and each element's atoms, are 0.20 for Cu, 0.76 for V, −0.27 for Te and −0.57 for Se. A line's dipole needn't follow from the mean Born charges, since their principal values run from −1.70 to 0.46 for Te and from −2.07 to 0.18 for Se."]}, "run_times": {"this_property": ["r²SCAN DFPT Γ-point phonons, permittivity and Born charges with their ground state (8 atoms, 108 k-points, 256-point k-mesh for the density and further k-points of its own for the field's response): 55 s on 16 vCPUs (AMD EPYC)."]}}